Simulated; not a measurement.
{"formula": "LiHSO4", "space_group": "P2_1/c", "property": "relaxed structure and formation energy", "method": {"name": "r²SCAN+rVV10", "program": "dft", "known_error": "On layered crystals in our tests, it missed measured formation enthalpies by 0.08 eV per atom and volumes by 1.9% on average. Its competing phases and elements may have used one too. Put on one zero, their energies agreed within 0.13 meV per atom in nine of ten, but about one magnetic run in fifty ended in another state."}, "notes": ["A learned potential took the relaxation's first steps, and DFT finished it. No distortion of lower symmetry was looked for, except any that an order of spins or orbitals brings, so the crystal may be unstable against one.", "The hull is built from a list of measured and predicted phases of these elements, in the same method. Most of those were relaxed by a learned potential and then loosely by DFT, which in a few left the potential's cell as it was.", "A label such as O1 counts that element's sites, in the structure's order.", "The formation energy is relative to bcc Li, H₂ molecules, orthorhombic S₈ and O₂ molecules.", "Our list of phases has no other structure of this formula, so none was compared.", "The gap in r²SCAN+rVV10 is typically 20 to 30% too narrow, by our tests."], "values": {"formation_energy_eV_per_atom": -1.667, "energy_above_hull_meV_per_atom": 0, "cohesive_energy_eV_per_atom": 4.3, "band_gap_eV": 6.91, "gap_is_direct": true, "least_direct_gap_eV": 6.91, "density_g_per_cm3": 2.28, "volume_Å3_per_atom": 10.84, "magnetic_order": "none", "dimensions_of_bonding": 2, "is_polar": false, "nearest_neighbours_Å": {"H–O": 1.0, "S–O": 1.44, "Li–O": 1.86}, "neighbours": {"Li": "4 O at 1.86 to 1.98 Å [LiO₄, with angles of 88 to 126°]", "H": "1 O at 1.00 Å, facing 1 O at 1.60 Å (O–H···O 177°)", "S": "4 O (1 at 1.44, 2 at 1.47 and 1 at 1.56 Å)", "O1": "1 S at 1.47 Å and 2 Li at 1.97 and 1.98 Å", "O2 and O3": "1 S at 1.44 to 1.47 Å and 1 Li at 1.86 to 1.94 Å", "O4": "1 H at 1.00 Å and 1 S at 1.56 Å"}, "shortest_distances_of_other_pairs_Å": {"Li–Li": 2.85}, "lowest_mixture_of_other_formulas": [{"formula": "Li2S2O7", "space_group": "Pnma", "share_of_atoms": 0.393, "formation_energy_eV_per_atom": -1.808, "structure_is_from": "the Materials Project"}, {"formula": "(H3O)HSO4", "space_group": "P2_1/c", "share_of_atoms": 0.357, "formation_energy_eV_per_atom": -1.214, "structure_is_from": "the Materials Project"}, {"formula": "Li2SO4", "space_group": "P2_1/c", "share_of_atoms": 0.25, "formation_energy_eV_per_atom": -2.073, "structure_is_from": "the Materials Project"}], "energy_above_that_mixture_meV_per_atom": -5}, "measured": ["Measured: density 2.123 g/cm³ (286 K).", "Measured: formation enthalpy -1143 kJ/mol."], "structure": {"cell": {"a": 4.928, "b": 7.199, "c": 8.564, "beta": 92.77}, "sites": [["Li", "4e", 0.0128, 0.1978, 0.0047], ["H", "4e", 0.3426, 0.6165, 0.2684], ["S", "4e", 0.2901, 0.5164, 0.7887], ["O", "4e", 0.1793, 0.5083, 0.6265], ["O", "4e", 0.1937, 0.1336, 0.3825], ["O", "4e", 0.2506, 0.7001, 0.8582], ["O", "4e", 0.3955, 0.0024, 0.7165]], "relaxed_in": "r²SCAN+rVV10", "before_relaxation": {"source": "a calculated one from the Materials Project", "space_group": "P2_1/c", "cell": {"a": 5.341, "b": 7.374, "c": 8.56, "beta": 90.15}, "sites": [["Li", "4e", 0.0121, 0.1963, 0.0026], ["H", "4e", 0.371, 0.6125, 0.2755], ["S", "4e", 0.2784, 0.5189, 0.7846], ["O", "4e", 0.1695, 0.5077, 0.626], ["O", "4e", 0.1975, 0.126, 0.3866], ["O", "4e", 0.2411, 0.7015, 0.8517], ["O", "4e", 0.4289, 0.0083, 0.7323]]}}, "notes_on_the_results": {"notes": ["Through its 4 O, Li shares an edge with 1 Li, and corners with 4 S. Through its 4 O, S shares corners with 4 Li.", "The strongest bonds, judged by their lengths, form layers, and the shortest contact between those is H–O at 1.60 Å. Between atoms other than H it is O–O at 2.61 Å.", "No moments survive from a start with parallel spins.", "The band gap is direct, at Γ. The valence bands are as high at a point near k = (0.48, 0.03, −0.27), to within 0.01 eV. Here k is in the reciprocal axes of the conventional cell."]}, "run_times": {"relaxation_and_ground_state": ["r²SCAN+rVV10 single point (28 atoms, 36 k-points, spin-polarised): 7 s on 16 vCPUs (Intel Xeon).", "r²SCAN+rVV10 relaxation, 3 runs (28 atoms): from 4 s (36 k-points, 2 steps) to 15 s (36 k-points, 13 steps) on 16 vCPUs (Intel Xeon), summing to 29 s.", "r²SCAN+rVV10 single point with band energies, 2 runs (28 atoms, 36 k-points): 7 s (bands at 28 k-points) and 10 s (bands at 91 k-points) on 16 vCPUs (Intel Xeon).", "Together these used 14 vCPU-minutes."]}}